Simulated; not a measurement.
{"formula": "Pd6Cu5Bi", "space_group": "Cmmm", "property": "relaxed structure and formation energy", "method": {"name": "r²SCAN", "program": "our DFT code", "known_error": "On alloys and other crystals with few anions or none in our tests, it missed measured formation enthalpies by 0.05 eV per atom and volumes by 1.5% on average. Its competing phases and elements may have used any of our builds. Put on one zero, their energies agreed within 0.13 meV per atom in nine of ten, but about one magnetic run in fifty ended in another state."}, "notes": ["A learned potential took the relaxation's first steps, and DFT finished it. No distortion of lower symmetry was looked for, except any that an order of spins or orbitals brings, so the crystal may be unstable against one.", "The values with spin–orbit coupling rest on a further run, with no atom moved. All the others leave it out. In our tests on six compounds, our DFT code and VASP differed by 0.01 eV per atom on average in the coupling's effect on the formation energy.", "The hull is built from a list of measured and predicted phases of these elements, in the same method. Most of those were relaxed by a learned potential and then loosely by DFT, which in a few left the potential's cell as it was.", "In our tests the cohesive energies of 22 transition metals missed by 0.4 eV per atom on average, and a compound carries its elements' errors in proportion.", "Without spin–orbit coupling, which lowers free atoms of Tl, Pb, Bi and Po, the cohesive energy is too high.", "The states at the Fermi level are averaged over about 0.1 eV.", "A label such as Pd1 counts that element's sites, in the structure's order.", "The formation energy is relative to fcc Pd (ferromagnetic in r²SCAN, unlike the real metal; the moments lower that metal by about 10 meV per Pd atom), fcc Cu and rhombohedral Bi.", "Our list of phases has no other structure of this formula, so none was compared."], "values": {"formation_energy_eV_per_atom": -0.148, "energy_above_hull_meV_per_atom": 12, "cohesive_energy_eV_per_atom": 4.01, "band_gap_eV": 0.0, "states_at_fermi_level_per_eV_per_atom": 0.31, "unenhanced_sommerfeld_coefficient_mJ_per_K2_per_mol_of_atoms": 0.72, "density_g_per_cm3": 11.27, "volume_Å3_per_atom": 14.3, "magnetic_order": "none", "formation_energy_with_spin_orbit_eV_per_atom": -0.129, "band_gap_with_spin_orbit_eV": 0.0, "states_at_fermi_level_with_spin_orbit_per_eV_per_atom": 0.31, "dimensions_of_bonding": 3, "is_polar": false, "nearest_neighbours_Å": {"Pd–Cu": 2.58, "Pd–Bi": 2.75}, "neighbours": {"Pd1": "6 Cu (2 at 2.59, 2 at 2.60 and 2 at 2.87 Å), 2 Bi at 2.76 Å and 4 Pd at 2.90 Å", "Pd2": "7 Cu at 2.58 to 2.73 Å, 1 Bi at 2.75 Å and 4 Pd (2 at 2.83 and 2 at 2.90 Å)", "Cu1": "8 Pd (4 at 2.59 and 4 at 2.64 Å) and 4 Cu at 2.89 Å [distorted cuboctahedron]", "Cu2": "8 Pd (2 at 2.58, 2 at 2.60 and 4 at 2.61 Å) and 4 Cu (2 at 2.86 and 2 at 2.89 Å) [cuboctahedron]", "Cu3": "8 Pd (2 at 2.59, 4 at 2.73 and 2 at 2.87 Å), 2 Cu at 2.67 Å and 2 Bi at 2.99 Å [cuboctahedron]", "Bi": "8 Pd (4 at 2.75 and 4 at 2.76 Å) and 4 Cu at 2.99 Å [cuboctahedron]"}, "lowest_mixture_of_other_formulas": [{"formula": "Pd5Cu2Bi", "space_group": "I4/mmm", "share_of_atoms": 0.667, "formation_energy_eV_per_atom": -0.189, "structure_is_by_analogy": true}, {"formula": "PdCu3", "space_group": "P4/mmm", "share_of_atoms": 0.333, "formation_energy_eV_per_atom": -0.102, "structure_is_from": "the Materials Project"}], "energy_above_that_mixture_meV_per_atom": 12}, "structure": {"cell": {"a": 4.067, "b": 12.207, "c": 6.914}, "sites": [["Pd", "4k", 0, 0, 0.2311], ["Pd", "8n", 0, 0.3307, 0.2375], ["Cu", "2b", 0.5, 0, 0], ["Cu", "4i", 0, 0.1678, 0], ["Cu", "4j", 0, 0.1791, 0.5], ["Bi", "2c", 0.5, 0, 0.5]], "relaxed_in": "r²SCAN", "before_relaxation": {"source": "a calculated one from the Alexandria database", "space_group": "Cmmm", "cell": {"a": 4.109, "b": 12.32, "c": 7.02}, "sites": [["Pd", "4k", 0, 0, 0.2331], ["Pd", "8n", 0, 0.3306, 0.2384], ["Cu", "2b", 0.5, 0, 0], ["Cu", "4i", 0, 0.1674, 0], ["Cu", "4j", 0, 0.1786, 0.5], ["Bi", "2c", 0.5, 0, 0.5]]}}, "notes_on_the_results": {"notes": ["The relaxed crystal is itself among the listed phases, one from Alexandria.", "No lower state came from starting with parallel spins."]}, "run_times": {"relaxation_and_ground_state": ["The learned potential PET-MAD, first guess at the structure, which DFT may not use (12 atoms): 13 s on 4 vCPUs (Intel Xeon).", "Our DFT code, r²SCAN single point, 5 runs (12 atoms): from 20 s (48 k-points, spin-polarised) to 51 s (480 k-points) on 4 vCPUs (Intel Xeon), summing to 2.7 min.", "Our DFT code, r²SCAN relaxation (12 atoms, 240 k-points, 6 steps): 14 s on 16 vCPUs (AMD EPYC).", "Our DFT code, r²SCAN single point with band energies (12 atoms, 300 k-points, bands at 204 k-points): 16 s on 16 vCPUs (AMD EPYC).", "Our DFT code, r²SCAN single point with density of states (12 atoms, 144 k-points, 1,152-point k-mesh for the density of states): 17 s on 16 vCPUs (AMD EPYC).", "Our DFT code, r²SCAN+SOC single point with density of states (12 atoms, 144 k-points, 1,152-point k-mesh for the density of states): 41 s on 16 vCPUs (AMD EPYC).", "Together these used 35 vCPU-minutes."]}}